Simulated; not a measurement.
{"formula": "Li3AgHg", "space_group": "C2/c", "property": "plasma frequency and Fermi velocity", "method": {"name": "r²SCAN", "program": "The DFT code and BoltzTraP2 26.3.1", "known_error": "In our tests on 28 metals, its plasma frequencies missed the measured ones by 13% in the median and were mostly too high, most of all in the magnets Fe and FeSn, at 1.7 and 2.6 times the measured."}, "notes": ["BoltzTraP2 interpolated the bands from 2844 irreducible k-points. The sums over the Fermi surface are at 300 K, without spin–orbit coupling. The plasma frequency is Drude's, unscreened. All electrons are taken to have one mean free path λ, which isn't calculated. Correlations that make electrons heavier are left out."], "values": {"plasma_frequency_eV": 6.34, "rms_fermi_velocity_1e5_m_per_s": 9.26, "resistivity_times_mean_free_path_1e-16_ohm_m2": 11.8, "lowest_plasma_frequency_eV": 5.59, "highest_plasma_frequency_eV": 6.78, "resistivity_times_mean_free_path_along_best_axis_1e-16_ohm_m2": 10.4, "resistivity_times_mean_free_path_along_worst_axis_1e-16_ohm_m2": 15.3}, "structure": {"cell": {"a": 4.811, "b": 14.777, "c": 4.813, "beta": 101.91}, "sites": [["Li", "4e", 0, 0.0529, 0.25], ["Li", "4e", 0, 0.2495, 0.25], ["Li", "4e", 0, 0.4456, 0.25], ["Ag", "4e", 0, 0.8506, 0.25], ["Hg", "4e", 0, 0.6472, 0.25]], "relaxed_in": "r²SCAN", "starting_structure": "a calculated one from the Alexandria database"}, "ground_state": {"method": "r²SCAN", "program": "dft", "energy_above_hull_meV_per_atom": 15, "magnetic_order": "none"}, "notes_on_the_results": {"notes": ["The plasma frequency is 6.78 eV at 8° from [101], 6.60 at 8° from [10−1] and 5.59 along b, with a root mean square of 6.34. On their own k-mesh, these sums have 0.30 states per eV and atom at the Fermi level.", "The resistivity times λ is 10.4 × 10⁻¹⁶ Ω m² at 11° from [101], 10.8 at 11° from [10−1] and 15.3 along b, with a harmonic mean of 11.8."]}, "run_times": {"this_property": ["r²SCAN single point with band energies, 8 runs (10 atoms, 280 k-points): from 8 s (bands at 320 k-points) to 22 s (bands at 1,422 k-points) on 16 vCPUs (Intel Xeon), summing to 2.1 min.", "BoltzTraP2, band interpolation and Boltzmann transport, 4 runs (10 atoms, 7 bands): from 10 s (153 irreducible k-points) to 39 s (2,844 irreducible k-points) on 4 vCPUs (AMD EPYC), summing to 81 s.", "Together these used 39 vCPU-minutes."]}}